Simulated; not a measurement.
{"formula": "La4AsSe3", "space_group": "I4/mmm", "property": "surface energy and work function", "of": {"face": "(1 0 1)", "terminations": ["LaSe, with LaSe at 1.38 Å and LaAs at 2.73 Å beneath it as cut", "LaSe, with LaAs at 1.35 Å beneath it as cut"]}, "method": {"name": "r²SCAN+rVV10 on a slab", "program": "dft", "known_error": "In our r²SCAN tests, work functions were 0.2 eV too low on average and up to 0.7 (37 faces of 16 crystals), and five elements' mean surface energies within 21% of measurement; compounds' are untested."}, "notes": ["The surface stress is rough: in our test on one face of a metal, it went from 0.8 to 1.9 N/m with the mesh and the thickness.", "The cut breaks 12.0 La–Se (3.05 to 3.10 Å) and 2.4 La–As (3.05 Å) bonds per nm², for the two new faces together.", "The slab's two sides differ, so its energy and stress are their means, and any pair of numbers is in the order of the terminations.", "The slab is bare and stoichiometric. A learned potential (PET-OMat) chose its cut and starting positions, from which r²SCAN+rVV10 relaxed it, with its middle held. A reconstruction may have been missed, and no other thickness was tried."], "structure": {"cell": {"a": 6.103, "c": 12.201}, "sites": [["La", "4c", 0, 0.5, 0], ["La", "4e", 0, 0, 0.2462], ["As", "2a", 0, 0, 0], ["Se", "2b", 0, 0, 0.5], ["Se", "4d", 0, 0.5, 0.25]], "relaxed_in": "r²SCAN+rVV10", "starting_structure": "a calculated one from the Alexandria database", "slab": {"atoms": 24, "thickness_A": 16.4, "surface_cell": {"a": 6.1, "b": 7.47, "gamma": 114.1}}}, "values": {"mean_surface_energy_J_per_m2": 1.02, "work_function_eV": [2.27, 2.39], "mean_tensile_surface_stress_averaged_over_directions_N_per_m": 0.8, "outer_atoms_move_out_from_slab_middle_A": [{"Se": 0.07, "La": -0.24}, {"La": -0.19, "Se": 0.06}]}, "ground_state": {"method": "r²SCAN+rVV10", "program": "dft", "energy_above_hull_meV_per_atom": 2, "magnetic_order": "none"}, "notes_on_the_results": {"notes": ["Another cut of this face gives 1.04 J/m²."]}, "run_times": {"this_property": ["The learned potential PET-OMat, first guess at the structure, which DFT may not use (8 atoms): 7 s on 4 vCPUs (Intel Xeon).", "The learned potential PET-OMat, screening and relaxations of candidate slabs, 3 runs (at most 112 atoms): from 20 s (1 face) to 96 s (12 faces) on 16 vCPUs, summing to 2.8 min.", "r²SCAN+rVV10 relaxation in a fixed cell, 4 runs (cell with vacuum): from 30 s (24 atoms, 36 k-points, 5 steps) to 76 s (48 atoms, 18 k-points, 5 steps) on 16 vCPUs (AMD EPYC), summing to 3.1 min.", "r²SCAN+rVV10 single point, 8 runs: from 18 s (8 atoms, 972 k-points) to 84 s (8 atoms, 990 k-points) on 16 vCPUs (AMD EPYC), summing to 5.9 min.", "Together these used 3.2 vCPU-hours.", "These runs were for 4 cuts of its faces together."]}}